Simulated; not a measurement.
{"formula": "BiMgPuO6", "space_group": "P-31c", "property": "effective masses", "method": {"name": "r²SCAN without spin–orbit coupling or phonons, as the bare bands' conductivity masses, averaged over each edge's carriers at 300 K", "program": "The DFT code and BoltzTraP2 26.3.1", "known_error": "We have no test on magnets or on f bands, whose masses depend strongly on the functional."}, "notes": ["A carrier's mass is the harmonic mean over directions.", "The distance to the next band is the least at one k-point, among the states within 0.1 eV of the edge.", "The masses are averaged over magnetic domains.", "The moments are held in their order, which a real crystal may have lost at 300 K. Another order, even of nearly the same energy, can halve or double a heavy mass.", "In reality an actinide's 5f bands are much changed by spin–orbit coupling and by correlation, which are left out, so the figures for any edge that is made of them are only a rough guide.", "The remaining notes are on the crystal's structure and ground state.", "A partly filled 5f shell has several states in r²SCAN, and a calculation can end in one that is up to 0.1 eV per atom above the lowest, with another gap and another ranking of the magnetic orders.", "r²SCAN puts the filled 5f levels of plutonium too high and the empty ones too low, so the real gap may be much wider than r²SCAN's, as it was by 1.5 to 2 eV in our tests of three dioxides.", "With spin–orbit coupling a gap in r²SCAN is usually too narrow, so it needn't be nearer the real one than the gap without.", "r²SCAN can choose the wrong magnetic order, or give one to a crystal that really has none."], "caution": "Some of these results are doubtful; see the notes after them.", "structure": {"cell": {"a": 5.368, "c": 9.883}, "sites": [["Bi", "2b", 0, 0, 0], ["Mg", "2c", "1/3", "2/3", 0.25], ["Pu", "2d", "2/3", "1/3", 0.25], ["O", "12i", 0.0127, 0.3635, 0.6392]], "relaxed_in": "r²SCAN", "starting_structure": "a calculated one from the Alexandria database"}, "values": {"electron_mass_mₑ": 2.2, "electron_masses_by_direction_mₑ": {"in the ab plane": 3.0, "along c": 1.4}, "electron_density_of_states_mass_mₑ": 2.0, "effective_density_of_conduction_states_at_300_K_per_cm3": 7.1e+19, "distance_to_the_next_conduction_band_of_its_spin_eV": 0.1, "hole_mass_mₑ": 2.1, "hole_masses_by_direction_mₑ": {"in the ab plane": 4.2, "along c": 1.0}, "hole_density_of_states_mass_mₑ": 4.2, "effective_density_of_valence_states_at_300_K_per_cm3": 2.1e+20, "distance_to_the_next_valence_band_of_its_spin_eV": 0.0}, "ground_state": {"method": "r²SCAN", "program": "dft", "energy_above_hull_meV_per_atom": 39, "magnetic_order": "antiferromagnetic"}, "notes_on_the_results": {"notes": ["The gap of these bands, 1.14 eV, is well under HSE06's, 2.11, so their edges may be other states than the real ones, or have other shapes.", "The magnetic cell is twice as large as the crystal's primitive cell. That folds the bands, so the next band can be the same one, brought from another wavevector.", "The remaining notes are on the crystal's structure and ground state.", "The ground state's moments on plutonium are the spins alone, without the orbital moments that spin–orbit coupling brings. The real moments on plutonium, and their order, may be quite different, or they may vanish.", "The ground state's band edges weren't searched for again with spin–orbit coupling, so its gap with that may be too wide."]}, "run_times": {"this_property": ["r²SCAN single point with band energies, 9 runs (36 atoms, 96 k-points, spin-polarised): from 35 s (bands at 1 k-point) to 11 min (bands at 264 k-points) on 16 vCPUs, summing to 33 min.", "BoltzTraP2, band interpolation and Boltzmann transport (36 atoms, 30 bands, 550 irreducible k-points): 18 s on 4 vCPUs (AMD EPYC).", "Together these used 8.8 vCPU-hours."]}}